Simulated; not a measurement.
{"step": "Al(CH3)Cl2* → Al(CH3)Cl* + Cl*", "face": "NiAl(110)", "about": "Part of a network of reactions for the thermal atomic layer deposition of NiAl on itself. The slab was cut from the crystal at rev-vdW-DF2's lattice (a = 2.881 Å), and is 6.2 Å thick, with its lowest 50% of atoms held and Al and Ni outermost. In rev-vdW-DF2 it had the lowest surface energy of 8 endings of 5 low-index faces that aren't polar, each in its smallest cell, at chemical potentials midway between those of the film's equilibria with its two neighbouring solids. In rev-vdW-DF2's tests of this slab with Cl, CO and an adatom, a finer k-mesh than the energies' moved an energy of adsorption by up to 0.02 eV (1.2%), a wider cell (where the site was the same) by 0.01 eV (1.1%), and more held layers by 0.04 eV (2.9%), where the percentages are of those energies' mean size.", "method": "Plane-wave PAW DFT in our DFT code. rev-vdW-DF2 made the structures and vibrations, from starts that learned potentials proposed, and r²SCAN+rVV10, optB88-vdW and RPBE are single points on those structures. optB88-vdW is close kin to rev-vdW-DF2, so their agreement shows little, and RPBE has no dispersion, so it binds large fragments too weakly. A star marks what is adsorbed. Each fragment is alone in its cell on a clean face, where a film that grows is crowded and rough. Energies are electronic, with no zero-point energy unless they say so. The slab is Al32Ni32, with its lowest 32 atoms held, in a cell of 0.94 nm² by 25 Å, with a dipole correction. Its k-mesh is 2×2 shifted for structures and 3×3 for energies, which are extrapolated from a Gaussian smearing of 0.2 eV. Each energy had a search for lower electronic states. rev-vdW-DF2's also tested for a magnet, and the other methods have spin only where it found one. Wavenumbers are with the slab held still, so by the reduced mass the stretch of a bond to one of its atoms is too low, by up to about half where that atom is much the lighter. Reactants and products are each at their lowest found, and apart, from runs that aren't among those timed here. Free molecules and solids were relaxed in rev-vdW-DF2 too, in cells and meshes of their own, and each method has one cutoff for them and the slab. Atoms count as bonded within 1.22 times the sum of their covalent radii plus 0.1 Å, and hollows of different stacking aren't told apart.", "search": "The learned potential PET-MAD began 18 scans and 40 guesses with the bonds half made, and refined the lowest, which it also tried at 24 other places. Another learned potential climbed from 32 copies of the lowest tops. DFT tried 3 of the lowest paths, and a lower one may exist. Moves between sites and conformers are taken to be faster than the step. One calculator jumped between all these structures, which is the likely cause of any warning on its trajectory's energy.", "known_errors": ["Against 15 barriers of small molecules on Ru, Rh, Ir and NiAl, derived from measurements (three are those of functionals that match molecular beams, one of them RPBE), the mean absolute error was 0.41 eV (46% of the mean size) in rev-vdW-DF2, 0.50 (55%) in r²SCAN+rVV10, 0.35 (39%) in optB88-vdW and 0.16 (18%) in RPBE. On average rev-vdW-DF2 put the 7 from the gas 0.56 eV (77%) too low, the 5 splittings on the surface 0.29 eV (31%) too low and the 3 recombinations 0.28 eV (22%) too high. In rev-vdW-DF2, 29 differences between them of over 0.2 eV (0.87 on average) were 58% off, and 86% had the right sign. So rev-vdW-DF2 missed our pass mark (0.2 eV and 25%, with differences under 50% off and 85% right in sign). RPBE met it. Trends between faces are barely tested. No measured case had a halogen, a precursor or a large ligand, or was on Mo or a silicide.", "In all 26 whole reactions that were checked against tabulated enthalpies (of metal halides, carbonyls and RuO₄), all four methods put the way from the gaseous precursor to the film too far uphill, by a mean 1.6 to 1.9 eV a molecule (47% to 57% of the mean size). Their spread doesn't show this error, and how it's shared among the steps is unknown.", "A random 162 steps were searched again on PET-MAD alone, about three times as hard and from another seed. In rev-vdW-DF2 its top was over 0.1 eV lower (about 14% of a typical barrier) in 24, and that much higher in 11. Only 10 of the lower ones were converged saddles that lead to the products, and those were at most 0.5 eV lower.", "As a test of the program alone, VASP made r²SCAN+rVV10 single points on the same structures for 1099 steps of smaller fragments without spin. Its barriers differed from our DFT code's by a mean 0.004 eV (0.6% of their mean size), and by at most 0.03."], "outcome": "The top is a saddle that was converged on DFT's forces, with a negative curvature along its mode. DFT relaxations from its two sides gave the structures before and after it. Those could stop at 0.05 eV/Å, so either may be a shelf and no true minimum.", "top_above_the_reactants_eV": {"rev-vdW-DF2": 0.37, "r²SCAN+rVV10": 0.34, "optB88-vdW": 0.44, "RPBE": 0.51, "range": "0.17 eV, 41% of their mean size (0.10 eV without RPBE)"}, "top_above_the_free_molecule_eV": {"rev-vdW-DF2": -1.17, "r²SCAN+rVV10": -1.35, "optB88-vdW": -1.14, "RPBE": -0.11, "range": "1.24 eV, 132% of their mean size (0.21 eV without RPBE)", "signs": "agree"}, "reaction_energy_eV": {"rev-vdW-DF2": 0.27, "r²SCAN+rVV10": 0.16, "optB88-vdW": 0.36, "RPBE": 0.37, "range": "0.21 eV, 72% of their mean size (0.20 eV without RPBE)", "signs": "agree"}, "rates": {"about": "By transition-state theory, at kT/h over the highest in free energy of the top and the two sides, with no tunnelling, diffusion or count of equivalent paths. Where two fragments meet, a constant is per site, and is to be multiplied by both coverages. The adsorbate's atoms vibrate harmonically on a rigid slab, with imaginary modes and those under 50 cm⁻¹ raised to that, which understates the entropy of what is loosely bound.", "°C": [200, 300, 400], "forward": {"rev-vdW-DF2_zero_point_change_to_the_top_eV": -0.02, "rev-vdW-DF2_prefactor_over_the_top_at_300_°C_per_s": "5.9e+12", "log10_rate_constant_per_s": {"rev-vdW-DF2": [8.9, 9.6, 10.1], "r²SCAN+rVV10": [9.3, 10.0, 10.4], "optB88-vdW": [8.2, 9.0, 9.6], "RPBE": [7.4, 8.4, 9.1], "range": [1.9, 1.6, 1.3], "range_without_RPBE": [1.1, 1.0, 0.8]}}, "backward": {"rev-vdW-DF2_zero_point_change_to_the_top_eV": 0.0, "rev-vdW-DF2_prefactor_over_the_top_at_300_°C_per_s": "1.9e+12", "log10_rate_constant_per_s": {"rev-vdW-DF2": [11.2, 11.4, 11.6], "r²SCAN+rVV10": [10.4, 10.8, 11.0], "optB88-vdW": [11.4, 11.6, 11.7], "RPBE": [10.8, 11.0, 11.2], "range": [1.0, 0.8, 0.7], "range_without_RPBE": [1.0, 0.8, 0.7]}}, "from_the_gas": {"about": "Of an ideal gas that is trapped at every collision, and then either leaves or takes this step, on 15 sites a nm².", "collisions_per_site_and_s_at_10_Pa": [7600.0, 6900.0, 6400.0], "log10_chance_per_collision": {"rev-vdW-DF2": [0.0, 0.0, 0.0], "r²SCAN+rVV10": [0.0, 0.0, 0.0], "optB88-vdW": [0.0, 0.0, 0.0], "RPBE": [-3.7, -3.7, -3.7], "range": [3.7, 3.7, 3.7], "range_without_RPBE": [0.0, 0.0, 0.0]}}}, "in_rev-vdW-DF2": {"apart": {"Al(CH3)Cl2*": "Al to 2 Al and 1 Ni; Cl to 1 Al (×2)", "Al(CH3)Cl*": "Al to 2 Al and 2 Ni; Cl to 1 Al", "Cl*": "Cl to 1 Al and 2 Ni"}, "along_the_path": {"before": {"eV_against_the_top_on_the_structures_mesh": -0.35, "parting_Al1–Cl7_Å": 2.32, "bonded": "Al to 2 Al and 1 Ni; Cl to 1 Al (×2)"}, "top": {"eV_against_the_top_on_the_structures_mesh": 0.0, "parting_Al1–Cl7_Å": 2.62, "bonded": "Al to 2 Al and 2 Ni; Cl to 1 Al; Cl to 1 Al and 1 Ni"}, "after": {"eV_against_the_top_on_the_structures_mesh": -0.05, "parting_Al1–Cl7_Å": 3.42, "bonded": "Al to 2 Al and 2 Ni; Cl to 1 Al; Cl to 1 Al and 2 Ni"}}, "at_the_top": {"bonds_to_the_slab_Å": {"Al1–Ni(s)": [2.49, 2.52], "Al1–Al(s)": [2.87, 2.98], "Cl6–Al(s)": [2.55], "Cl7–Al(s)": [2.49], "Cl7–Ni(s)": [2.53]}, "own_bonds_Å": {"Al1–C2": 1.95, "C2–H3": 1.1, "C2–H4": 1.1, "C2–H5": 1.1, "Al1–Cl6": 2.27, "Al1–Cl7": 2.62}, "bader_charge_e": -0.33, "bader_charges_e": {"Al1": 1.93, "C2": -0.72, "H3": 0.01, "H4": 0.01, "H5": 0.02, "Cl6": -0.84, "Cl7": -0.74}, "work_function_eV": {"clean": 4.89, "with_it": 4.9}, "d_band_centre_of_the_bonded_atoms_when_clean_eV": -1.53, "largest_move_of_a_slab_atom_Å": 0.17, "wavenumbers_cm-1": "32i 54 62 66 91 100 120 131 150 192 229 350 631 647 661 1172 1392 1393 2931 3006 3016", "structure_Å": "Al1 0.00 0.00 2.00; C2 -1.05 0.56 3.55; H3 -1.60 1.50 3.35; H4 -1.79 -0.21 3.80; H5 -0.40 0.72 4.42; Cl6 1.59 -1.52 2.56; Cl7 1.95 1.75 2.05; Al(s) -1.73 1.33 -0.04; Al(s) 1.73 -1.17 0.04; Ni(s) -0.81 -1.00 -0.13; Ni(s) 0.75 1.19 -0.10; Al(s) 3.35 1.31 0.05"}}, "notes": ["No barrier was sought between the gas and its adsorbed state."], "run_times": ["a search for a fragment's poses with the learned potential PET-MAD (71 atoms): 421 s on 16 vCPUs (AMD EPYC).", "a search for a step's saddles with the learned potential PET-MAD (71 atoms): 641 s on 16 vCPUs (AMD EPYC).", "rev-vdW-DF2 search for a saddle and its ends in our DFT code, with the learned potential PET-MAD choosing the steps (71 atoms): 907 s on 16 vCPUs (AMD EPYC).", "rev-vdW-DF2 relaxation of a slab in our DFT code (64 atoms): 23 s on 16 vCPUs (AMD EPYC).", "rev-vdW-DF2 single point on a slab in our DFT code, with a search for lower electronic states, 3 runs (64 to 71 atoms): 12 to 206 s each on 16 vCPUs (AMD EPYC).", "r²SCAN+rVV10 single point on a slab in our DFT code, with a search for lower electronic states, 2 runs (64 to 71 atoms): 68 to 146 s each on 16 vCPUs (AMD EPYC).", "optB88-vdW single point on a slab in our DFT code, with a search for lower electronic states, 2 runs (64 to 71 atoms): 25 to 44 s each on 16 vCPUs (AMD EPYC).", "RPBE single point on a slab in our DFT code, with a search for lower electronic states, 2 runs (64 to 71 atoms): 17 to 44 s each on 16 vCPUs (AMD EPYC).", "searches for saddles and their ends with a learned potential, and not DFT (71 atoms): 12 s on one shared H100.", "rev-vdW-DF2 force constants of an adsorbate by finite differences in our DFT code, 2 runs (71 atoms): 215 to 328 s each on 16 vCPUs (AMD EPYC)."]}